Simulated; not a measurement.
{"formula": "Y5Ni2Si", "space_group": "I4/mcm", "property": "orbital make-up of the electronic states", "method": {"name": "r²SCAN, with Löwdin's projections of the states", "program": "our DFT code", "known_error": "In our tests on 61 crystals, our DFT code and VASP agreed within 0.05 eV on a centre and 1 point on a share nine times in ten, but another choice of orbitals often changes a share by 10 to 60% of itself, and typically moves a centre by 0.1 eV, or by 0.3 for an early metal's d and 0.7 for a metal's p."}, "notes": ["Our DFT code projects the states on free atoms' orbitals, made orthogonal by Löwdin's method, and our own script averages over energy, so counts and shares are approximate.", "A shell's centre is the mean energy of the middle 80% of its filled states, over all its element's atoms, and its marks are the means around their 10% and 90% points. Its count includes its share of the bonds, so a formally empty shell has one too.", "Energies are from the Fermi level, and states are counted down to −12 eV, or −17 for Y 4d and Si 3p. A shell may have gaps between its marks, so its centre is a mean and needn't be a level. Weight in a distant band can pull a mark far out, and the centre too.", "Densities of states are of both spins, and are converged to about 5%, except beside narrow peaks and in dips. Those at the Fermi level are averaged over about 0.1 eV, so beside a steep edge they take in its tail.", "The rest of the states lies in shells that aren't named, such as most elements' outer s, or in no orbital, as between the atoms. Most metals' empty p shells aren't projected on, so their neighbours' counts and shares take in part of that weight.", "The d shell of Y is wide enough to take in part of the neighbours' states, so its weight in the filled states and at the Fermi level can be too high."], "values": {"filled_shells": {"Y 4d": {"electrons_per_atom": 2.1, "centre_eV": -1.68, "lower_mark_eV": -3.8, "upper_mark_eV": -0.2}, "Ni 3d": {"electrons_per_atom": 8.9, "centre_eV": -1.94, "lower_mark_eV": -2.5, "upper_mark_eV": -1.3}, "Si 3p": {"electrons_per_atom": 3.3, "centre_eV": -2.13, "lower_mark_eV": -3.4, "upper_mark_eV": -0.7}}, "states_at_the_fermi_level_per_eV_per_atom": 0.87, "mean_states_per_eV_per_atom_in_ranges_from_the_fermi_level": {"−1.5 to 0 eV": 0.77, "−0.3 to 0 eV": 0.96, "0 to 0.3 eV": 0.82, "0 to 1.5 eV": 1.09}, "shares_at_the_fermi_level_percent": {"Y 4d": 68, "Ni 3d": 10, "Si 3p": 3, "the rest": 18}, "states_at_the_fermi_level_per_eV_per_atom_of_its_element": {"Y 4d": 0.95, "Ni 3d": 0.34, "Si 3p": 0.24}}, "structure": {"cell": {"a": 7.54, "c": 12.993}, "sites": [["Y", "4c", 0, 0, 0], ["Y", "16l", 0.1625, 0.6625, 0.1417], ["Ni", "8h", 0.375, 0.875, 0], ["Si", "4a", 0, 0, 0.25]], "relaxed_in": "r²SCAN", "starting_structure": "a calculated one from the Alexandria database"}, "ground_state": {"method": "r²SCAN", "program": "our DFT code", "energy_above_hull_meV_per_atom": 40, "magnetic_order": "none"}, "notes_on_the_results": {"notes": ["Within 1.5 eV of the Fermi level the density of states, per eV and atom and averaged over about 0.1 eV, is highest (2.37) at the lower end of that range. Within 1.5 eV of the Fermi level it is lowest (0.22) at −1.20 eV."]}, "run_times": {"this_property": ["Our DFT code, r²SCAN single point with density of states (16 atoms, 6×6×6 k-mesh, 10×10×10 k-mesh for the density of states): 28 s on 16 vCPUs (Intel Xeon)."]}}